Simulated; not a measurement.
{"formula": "NaMnZr2F11", "space_group": "C2/m", "property": "infrared spectrum", "method": {"name": "r²SCAN+U (U = 1.7 eV on Mn), from the harmonic vibrations at Γ and the Born charges, with those charges from Berry phases, and with the electronic permittivity in HSE06", "program": "dft", "known_error": "In our tests of r²SCAN on 200 measured infrared and Raman lines of 41 crystals, half of the frequencies were within 1.6% and nine in ten within 7%, soft ones worst, but no intensity was compared with a measurement; none of those tests was on a magnet."}, "notes": ["In our tests HSE06's electronic permittivity was 5% below the measured one in MnO, and 7 to 25% below PBEsol+U's in four oxides.", "By symmetry, the optical modes are 10Ag + 8Bg, seen in Raman spectra alone; and 9Au + 15Bu, seen in infrared spectra alone.", "Only a few kinds of bond are examined in naming a mode's motion, so it may also stretch others.", "The magnetic order has less symmetry than the atoms, and the modes are averaged over its domains, so any splitting that it causes is left out.", "The lines are at their harmonic, transverse frequencies, and a negative one is imaginary. Stability away from Γ wasn't calculated. Intensities are areas, averaged over directions and for a mole of the formula as it's written. A relative one has the largest as 100, and is null where symmetry forbids the line. Brackets give the direction of the field that is absorbed. Only the main shares of the kinetic energy are given.", "The remaining notes are on the crystal's structure and ground state.", "In our tests on five chlorides and bromides, the gap in r²SCAN with a U was up to 1.5 eV too narrow. We have tested no fluoride, whose gap may be several eV too narrow.", "r²SCAN+U can choose the wrong magnetic order, or give one to a crystal that really has none."], "caution": "Some of these results are doubtful; see the notes after them.", "structure": {"cell": {"a": 9.239, "b": 6.816, "c": 7.831, "beta": 116.27}, "sites": [["Na", "2a", 0, 0, 0], ["Mn", "2c", 0, 0, 0.5], ["Zr", "4i", 0.4983, 0, 0.7676], ["F", "2d", 0, 0.5, 0.5], ["F", "4g", 0, 0.3302, 0], ["F", "4i", 0.2544, 0, 0.6506], ["F", "4i", 0.2654, 0, 0.1063], ["F", "8j", 0.0118, 0.209, 0.3057]], "relaxed_in": "r²SCAN+U (U = 1.7 eV on Mn)", "starting_structure": "a measured one from the Crystallography Open Database"}, "values": {"infrared_active_lines": 24, "strongest_line_cm-1": null, "as_calculated_for_the_unstable_structure": {"strongest_line_cm-1": 443, "its_intensity_km_per_mol": 1195, "total_intensity_km_per_mol": 5100, "highest_polar_longitudinal_frequency_cm-1": 671, "lines": [{"frequency_cm-1": -51, "symmetry": "Bu (⊥ b)", "relative_intensity": 5, "raman_active": false, "kinetic_energy": "Na 87%"}, {"frequency_cm-1": 24, "symmetry": "Bg", "relative_intensity": null, "raman_active": true, "kinetic_energy": "F 100%"}, {"frequency_cm-1": 53, "symmetry": "Bu (⊥ b)", "relative_intensity": 2, "raman_active": false, "kinetic_energy": "F 94%"}, {"frequency_cm-1": 77, "symmetry": "Au (∥ b)", "relative_intensity": 0, "raman_active": false, "kinetic_energy": "F 96%"}, {"frequency_cm-1": 78, "symmetry": "Ag", "relative_intensity": null, "raman_active": true, "kinetic_energy": "F 86%"}, {"frequency_cm-1": 83, "symmetry": "Bg", "relative_intensity": null, "raman_active": true, "kinetic_energy": "F 97%"}, {"frequency_cm-1": 101, "symmetry": "Au (∥ b)", "relative_intensity": 4, "raman_active": false, "kinetic_energy": "F 86%"}, {"frequency_cm-1": 108, "symmetry": "Bu (⊥ b)", "relative_intensity": 0, "raman_active": false, "kinetic_energy": "F 98%"}, {"frequency_cm-1": 116, "symmetry": "Bu (⊥ b)", "relative_intensity": 18, "raman_active": false, "kinetic_energy": "F 85%"}, {"frequency_cm-1": 125, "symmetry": "Bg", "relative_intensity": null, "raman_active": true, "kinetic_energy": "F 81%, Zr 19%"}, {"frequency_cm-1": 132, "symmetry": "Au (∥ b)", "relative_intensity": 20, "raman_active": false, "kinetic_energy": "F 81%"}, {"frequency_cm-1": 133, "symmetry": "Ag", "relative_intensity": null, "raman_active": true, "kinetic_energy": "F 94%"}, {"frequency_cm-1": 163, "symmetry": "Ag", "relative_intensity": null, "raman_active": true, "kinetic_energy": "F 75%, Zr 25%"}, {"frequency_cm-1": 177, "symmetry": "Bg", "relative_intensity": null, "raman_active": true, "kinetic_energy": "F 72%, Zr 28%"}, {"frequency_cm-1": 189, "symmetry": "Bu (⊥ b)", "relative_intensity": 10, "raman_active": false, "kinetic_energy": "Mn 40%, Zr 34%, F 26%"}, {"frequency_cm-1": 197, "symmetry": "Au (∥ b)", "relative_intensity": 0, "raman_active": false, "kinetic_energy": "Na 44%, Mn 31%, F 25%"}, {"frequency_cm-1": 201, "symmetry": "Bu (⊥ b)", "relative_intensity": 23, "raman_active": false, "kinetic_energy": "Mn 50%, F 47%"}, {"frequency_cm-1": 204, "symmetry": "Au (∥ b)", "relative_intensity": 0, "raman_active": false, "kinetic_energy": "F 84%"}, {"frequency_cm-1": 209, "symmetry": "Ag", "relative_intensity": null, "raman_active": true, "kinetic_energy": "F 67%, Zr 33%"}, {"frequency_cm-1": 216, "symmetry": "Bu (⊥ b)", "relative_intensity": 4, "raman_active": false, "kinetic_energy": "F 68%, Na 17%"}, {"frequency_cm-1": 225, "symmetry": "Bg", "relative_intensity": null, "raman_active": true, "kinetic_energy": "F 77%, Zr 23%"}, {"frequency_cm-1": 233, "symmetry": "Bu (⊥ b)", "relative_intensity": 2, "raman_active": false, "kinetic_energy": "Na 50%, F 40%"}, {"frequency_cm-1": 241, "symmetry": "Bg", "relative_intensity": null, "raman_active": true, "kinetic_energy": "F 97%"}, {"frequency_cm-1": 257, "symmetry": "Ag", "relative_intensity": null, "raman_active": true, "kinetic_energy": "F 80%, Zr 20%"}, {"frequency_cm-1": 271, "symmetry": "Bu (⊥ b)", "relative_intensity": 29, "raman_active": false, "kinetic_energy": "F 42%, Mn 33%"}, {"frequency_cm-1": 281, "symmetry": "Au (∥ b)", "relative_intensity": 5, "raman_active": false, "kinetic_energy": "Na 38%, F 28%, Mn 20%"}, {"frequency_cm-1": 283, "symmetry": "Bu (⊥ b)", "relative_intensity": 13, "raman_active": false, "kinetic_energy": "F 39%, Mn 26%, Zr 20%"}, {"frequency_cm-1": 325, "symmetry": "Ag", "relative_intensity": null, "raman_active": true, "kinetic_energy": "Zr 70%, F 30%"}, {"frequency_cm-1": 343, "symmetry": "Au (∥ b)", "relative_intensity": 4, "raman_active": false, "kinetic_energy": "F 96%"}, {"frequency_cm-1": 387, "symmetry": "Bg", "relative_intensity": null, "raman_active": true, "kinetic_energy": "F 89%", "motion": "stretches Zr–F"}, {"frequency_cm-1": 390, "symmetry": "Au (∥ b)", "relative_intensity": 0, "raman_active": false, "kinetic_energy": "F 86%"}, {"frequency_cm-1": 405, "symmetry": "Bu (⊥ b)", "relative_intensity": 35, "raman_active": false, "kinetic_energy": "F 94%", "motion": "stretches Zr–F"}, {"frequency_cm-1": 443, "symmetry": "Bg", "relative_intensity": null, "raman_active": true, "kinetic_energy": "F 88%", "motion": "stretches Zr–F"}, {"frequency_cm-1": 443, "symmetry": "Au (∥ b)", "relative_intensity": 100, "raman_active": false, "kinetic_energy": "F 73%, Zr 27%", "motion": "stretches Zr–F"}, {"frequency_cm-1": 445, "symmetry": "Ag", "relative_intensity": null, "raman_active": true, "kinetic_energy": "F 94%", "motion": "stretches Zr–F"}, {"frequency_cm-1": 454, "symmetry": "Bu (⊥ b)", "relative_intensity": 21, "raman_active": false, "kinetic_energy": "F 97%", "motion": "stretches Zr–F"}, {"frequency_cm-1": 489, "symmetry": "Bu (⊥ b)", "relative_intensity": 50, "raman_active": false, "kinetic_energy": "F 93%", "motion": "stretches Zr–F"}, {"frequency_cm-1": 509, "symmetry": "Ag", "relative_intensity": null, "raman_active": true, "kinetic_energy": "F 94%", "motion": "stretches Zr–F"}, {"frequency_cm-1": 545, "symmetry": "Bu (⊥ b)", "relative_intensity": 71, "raman_active": false, "kinetic_energy": "F 83%, Zr 17%", "motion": "stretches Zr–F"}, {"frequency_cm-1": 575, "symmetry": "Ag", "relative_intensity": null, "raman_active": true, "kinetic_energy": "F 81%, Zr 19%", "motion": "stretches Zr–F"}, {"frequency_cm-1": 602, "symmetry": "Ag", "relative_intensity": null, "raman_active": true, "kinetic_energy": "F 99%", "motion": "stretches Zr–F"}, {"frequency_cm-1": 620, "symmetry": "Bu (⊥ b)", "relative_intensity": 7, "raman_active": false, "kinetic_energy": "F 97%", "motion": "stretches Zr–F"}]}}, "ground_state": {"method": "r²SCAN+U", "program": "dft", "energy_above_hull_meV_per_atom": 1, "magnetic_order": "antiferromagnetic", "kind_of_order_is_decided_in_this_method": false}, "notes_on_the_results": {"notes": ["No line or strength counts as a value, since the structure is unstable.", "The Born charges, as means over directions and each element's atoms, are 1.17 for Na, 2.56 for Mn, 4.60 for Zr and −1.18 for F. A line's dipole needn't follow from the mean Born charges, since their principal values run from −2.68 to −0.50 for F.", "An imaginary frequency means that in r²SCAN+U the crystal would distort along that vibration. Moving the atoms along the vibration at 51i cm⁻¹ would lower the space group to Cm.", "The remaining notes are on the crystal's structure and ground state.", "The magnetic order is undecided, since the lowest states are too close to rank with confidence.", "The gap depends on the order: in r²SCAN+U and on the same k-points, another state, with a net moment of 5.0 μB per formula unit, has a gap that is 0.13 eV narrower."]}, "run_times": {"this_property": ["r²SCAN+U finite-difference Γ-point phonons with their ground state (30 atoms, 24 k-points, spin-polarised): 7.8 min on 16 vCPUs (AMD EPYC).", "r²SCAN+U single point with Berry-phase polarisation, 46 runs (30 atoms, 36 k-points, spin-polarised): 10 to 39 s each on 16 vCPUs, summing to 22 min.", "HSE06 single point (30 atoms, 6 k-points, spin-polarised): 32 s on 16 vCPUs (AMD EPYC).", "HSE06 DFPT permittivity and Born charges with their ground state (30 atoms, 6 k-points, further k-points of its own for the field's response, spin-polarised): 4.6 min on 32 vCPUs (AMD EPYC).", "Together these used 10 vCPU-hours."]}}